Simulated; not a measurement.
{"material": "Pd₃B on GaAs(001)", "family": "metallic compounds on III–V and II–VI semiconductors", "design": {"semiconductor": "GaAs", "face": "(001)", "contact": "Pd3B"}, "name": "Pd₃B on GaAs(001)", "semiconductor": "GaAs", "semiconductor_face": "(001)", "contact": "Pd3B", "contact_structure": "relaxed from COD 1511295", "contact_space_group": "Pnma", "spin": "none, so any magnetic order is left out", "terminating_element": null, "segregated_element": null, "method": "Periodic cells of alternating semiconductor and contact, each with two interfaces and its own orientation of the contact, which takes the strain. The learned potential PET-MAD chose each cell's endings and arrangement. Our DFT code then relaxed all but the semiconductor's middle in r²SCAN (PAW, 480 eV). A barrier joins r²SCAN's Fermi level to the bulk's HSE06 band edges through the electrostatic potential in that middle, with spin–orbit coupling in the valence edge. It and the interface energy are means of the cell's two interfaces. The interface energy is against the bulk semiconductor and the strained contact, whose strain energy is the learned potential's, at the chemical potentials given, which are in the middle of any range that is left free, and against the pure element for any added atoms. That with no reservoir has each cell at the potentials that favour it least, of those that the two crystals allow. A relaxation has settled once its forces are under 0.12 eV/Å and the next step promises under 0.03 eV, or once they are under 0.35 eV/Å and two steps have gained under 0.03 eV.", "check_against_measurements": {"summary": "This method failed its comparison with measurements on such contacts. Against 47 published barriers of cleanly laid contacts on III–V crystals, nearly all pure metals and two on an antimony-covered face, it was 0.30 eV off (root mean square), and 0.19 eV too low on average. The difference between two contacts on one crystal was 0.22 eV off, which is worse than the 0.17 eV of predicting none, though the difference between two semiconductors under one metal did beat that. These compounds, the ordered alloys and interface energies are unchecked. So these values are this method's, and aren't known to be a real contact's.", "properties": {}}, "notes": ["arsenic's chemical potential is against its layers as r²SCAN relaxed them, which lie much further apart than in grey arsenic", "every interface is clean and at 0 K; the search lets the outer 3 to 4 Å of each crystal mix, which for a reactive metal can take up most or all of the contact, as that may be only 11 Å thick", "the search is short and can miss the lowest arrangement, and the barriers have no image lowering or band bending", "the k-mesh is shifted to leave out the zone's centre, so states at a band's very edge aren't sampled; a negative barrier means that the Fermi level lies in the band, and its size is rough", "VASP supplied the band edges' small steps from the k-mesh to the true extrema, and the spin–orbit shift"], "caution": "Some of these results are doubtful; see the notes after them.", "electron_barrier_eV": 0.69, "hole_barrier_eV": 0.54, "hse06_band_gap_eV": 1.23, "interface_energy_J_per_m2": 0.58, "interface_energy_with_no_reservoir_J_per_m2": 1.02, "values_are": "means over the cells", "cells_without_a_result": 0, "barrier_standard_error_eV": 0.1, "barrier_standard_error_is": "from the 0.14 eV by which such a contact's cells usually scatter", "chemical_potentials_against_the_elements_eV": {"Ga": -0.45, "As": -0.45, "Pd": -0.18, "B": -0.55}, "cells": [{"contact_face": "(100)", "contact_strains_percent": [3.4, -2.2], "area_angstrom2": 112.5, "formula": "As49B28Ga56Pd101", "electron_barrier_eV": 0.59, "hole_barrier_eV": 0.63, "interface_energy_J_per_m2": 0.64, "depth_of_the_deepest_atom_whose_bonding_differs_from_the_bulks_angstrom": 4.4, "k_mesh": [4, 2, 1], "largest_force_eV_per_angstrom": 0.061, "relaxation_settled": true, "thickest_mixed_layer_angstrom": 2.4, "contact_atoms": 129, "contact_atoms_over_3.6_angstrom_from_the_semiconductors": 73, "structure_from_the_learned_potential": {"lattice_angstrom": [[4.01, 8.019, 0.0], [-12.029, 4.01, 0.0], [3.783, -2.767, 35.911]], "species": ["Pd", "Pd", "Pd", "Pd", "Pd", "Pd", "B", "B", "B", "Pd", "Pd", "Pd", "Pd", "Pd", "Pd", "B", "B", "Pd", "Pd", "Pd", "Pd", "Ga", "Pd", "Pd", "Ga", "Pd", "Pd", "Pd", "Pd", "Ga", "Ga", "Ga", "Pd", "Pd", "Ga", "Ga", "Pd", "As", "As", "As", "As", "As", "As", "As", "Ga", "Ga", "Ga", "Ga", "Ga", "Ga", "Ga", "As", "As", "As", "As", "As", "As", "As", "Ga", "Ga", "Ga", "Ga", "Ga", "Ga", "Ga", "As", "As", "As", "As", "As", "As", "As", "Ga", "Ga", "Ga", "Ga", "Ga", "Ga", "Ga", "As", "As", "As", "As", "As", "As", "As", "Ga", "Ga", "Ga", "Ga", "Ga", "Ga", "Ga", "As", "As", "As", "As", "As", "As", "As", "Ga", "Ga", "Ga", "Ga", "Ga", "Ga", "Ga", "As", "As", "As", "As", "As", "As", "As", "Ga", "Ga", "Ga", "Ga", "Ga", "Ga", "Ga", "As", "As", "As", "As", "As", "As", "Pd", "As", "Ga", "Ga", "Pd", "Pd", "Pd", "Pd", "Ga", "Ga", "Ga", "Ga", "Pd", "Pd", "Pd", "Pd", "Pd", "Ga", "B", "B", "Pd", "Pd", "Pd", "Pd", "Pd", "Pd", "B", "B", "B", "Pd", "Pd", "Pd", "Pd", "Pd", "Pd", "Pd", "Pd", "Pd", "Pd", "Pd", "Pd", "B", "B", "B", "Pd", "Pd", "Pd", "Pd", "Pd", "Pd", "B", "B", "B", "Pd", "Pd", "Pd", "Pd", "Pd", "Pd", "Pd", "Pd", "Pd", "Pd", "Pd", "Pd", "B", "B", "B", "Pd", "Pd", "Pd", "Pd", "Pd", "Pd", "B", "B", "B", "Pd", "Pd", "Pd", "Pd", "Pd", "Pd", "Pd", "Pd", "Pd", "Pd", "Pd", "Pd", "B", "B", "B", "Pd", "Pd", "Pd", "Pd", "Pd", "Pd", "B", "B", "B", "Pd", "Pd", "Pd", "Pd", "Pd", "Pd"], "cartesian_positions_angstrom": [[-7.012, 10.66, -13.862], [-4.564, 6.676, -13.787], [-8.684, 4.112, -13.794], [0.589, 4.167, -13.712], [-2.125, 8.02, -13.654], [-1.831, 2.678, -13.657], [-5.951, 4.468, -13.403], [0.928, 8.327, -13.24], [-8.547, 8.286, -13.252], [-11.146, 5.265, -13.006], [-4.56, 9.275, -12.907], [-1.904, 5.326, -12.721], [-4.337, 1.885, -12.62], [2.538, 6.072, -12.652], [-7.125, 6.054, -12.568], [-3.253, 6.897, -12.22], [-8.968, 3.119, -12.056], [0.084, 6.998, -11.742], [-4.576, 4.768, -11.793], [-7.128, 8.786, -11.78], [-6.88, 3.214, -11.753], [-0.285, 2.955, -11.692], [-9.822, 7.562, -11.491], [-1.585, 0.646, -11.524], [-7.465, 11.304, -11.457], [-2.178, 8.389, -10.94], [-9.209, 4.892, -10.918], [-4.875, 7.328, -10.857], [-2.6, 3.204, -10.861], [0.209, 9.15, -10.328], [-6.573, 5.502, -10.254], [1.934, 5.879, -10.278], [-0.14, 4.619, -9.882], [-5.313, 10.294, -10.106], [-2.539, 5.92, -10.127], [-2.859, 10.185, -9.442], [-7.905, 7.588, -9.491], [-10.184, 6.906, -8.997], [2.084, 7.871, -8.793], [-5.705, 8.334, -8.718], [-9.934, 4.174, -8.578], [-2.229, 3.892, -8.579], [-1.999, 7.91, -8.463], [-6.09, 4.12, -8.288], [0.004, 0.014, -7.227], [-0.013, 3.935, -7.289], [0.13, 7.942, -7.184], [-4.052, 4.011, -6.979], [-3.985, 8.038, -7.011], [-8.095, 4.113, -6.951], [-7.915, 8.028, -7.122], [-0.007, 1.99, -5.74], [0.026, 5.94, -5.752], [-8.02, 6.109, -5.612], [-8.023, 10.047, -5.748], [-3.993, 1.931, -5.695], [-4.014, 6.03, -5.63], [-4.022, 10.06, -5.636], [-6.015, 10.024, -4.253], [-10.024, 6.015, -4.253], [-6.015, 2.005, -4.253], [-6.015, 6.015, -4.253], [2.005, 6.015, -4.253], [-2.005, 2.005, -4.253], [-2.005, 6.015, -4.253], [-10.024, 4.01, -2.835], [2.005, 4.01, -2.835], [-6.015, 4.01, -2.835], [-6.015, 8.019, -2.835], [2.005, 8.019, -2.835], [-2.005, 4.01, -2.835], [-2.005, 8.019, -2.835], [-4.01, 8.019, -1.418], [-8.019, 4.01, -1.418], [0.0, 8.019, -1.418], [-4.01, 4.01, -1.418], [-8.019, 8.019, -1.418], [0.0, 0.0, -1.418], [0.0, 4.01, -1.418], [-4.01, 10.024, 0.0], [-8.019, 6.015, 0.0], [-4.01, 2.005, 0.0], [-4.01, 6.015, 0.0], [-8.019, 10.024, 0.0], [0.0, 2.005, 0.0], [0.0, 6.015, 0.0], [-2.005, 6.015, 1.418], [-6.015, 2.005, 1.418], [2.005, 6.015, 1.418], [-2.005, 2.005, 1.418], [-6.015, 6.015, 1.418], [-6.015, 10.024, 1.418], [-10.024, 6.015, 1.418], [-2.005, 8.019, 2.835], [-6.015, 4.01, 2.835], [2.005, 8.019, 2.835], [-2.005, 4.01, 2.835], [-6.015, 8.019, 2.835], [-10.024, 4.01, 2.835], [2.005, 4.01, 2.835], [0.0, 4.01, 4.253], [0.0, 8.019, 4.253], [-8.019, 8.019, 4.253], [0.0, 0.0, 4.253], [-4.01, 4.01, 4.253], [-4.01, 8.019, 4.253], [-8.019, 4.01, 4.253], [-0.064, 6.009, 5.632], [-3.971, 1.998, 5.691], [-7.996, 10.018, 5.631], [-0.018, 2.024, 5.717], [-3.998, 6.023, 5.719], [-3.918, 10.004, 5.7], [-8.108, 6.03, 5.72], [1.982, 5.775, 6.931], [-5.97, 9.987, 7.021], [-6.06, 6.005, 7.055], [-2.001, 2.078, 7.149], [-1.884, 9.861, 7.18], [-10.114, 6.098, 7.224], [-2.003, 6.146, 7.197], [2.002, 7.766, 8.449], [-6.036, 3.97, 8.456], [-10.15, 3.966, 8.518], [-6.111, 8.015, 8.499], [-1.816, 4.252, 8.79], [1.965, 4.099, 8.735], [0.066, 6.108, 9.039], [-1.821, 8.029, 8.9], [-8.028, 3.085, 9.564], [-8.057, 10.81, 9.72], [-2.168, 1.869, 9.748], [-5.418, 6.03, 10.084], [-7.96, 8.241, 10.057], [-5.426, 9.224, 10.503], [-2.978, 5.328, 10.759], [1.189, 7.587, 10.883], [0.17, 1.394, 10.868], [-5.327, 3.6, 10.839], [-3.217, 7.781, 10.977], [-0.81, 9.197, 11.069], [-0.75, 3.78, 11.16], [-9.677, 4.052, 11.176], [1.709, 5.18, 11.138], [-7.726, 5.922, 11.366], [-7.246, 9.602, 11.628], [-2.079, 1.827, 11.818], [-7.367, 2.535, 11.922], [-0.828, 6.502, 11.954], [-10.1, 6.632, 12.065], [3.542, 7.265, 12.23], [-3.334, 3.331, 12.359], [-5.87, 7.307, 12.506], [-1.917, 8.186, 12.691], [0.693, 4.226, 12.767], [-8.597, 3.908, 12.999], [-8.318, 8.53, 13.058], [-5.79, 4.565, 13.092], [-5.922, 10.008, 13.171], [1.028, 8.541, 13.186], [-3.361, 5.956, 13.188], [-0.616, 1.92, 13.271], [-5.33, 1.921, 13.852], [-8.008, 5.892, 13.943], [1.394, 5.914, 13.881], [-3.666, 8.518, 13.889], [-10.374, 4.534, 14.007], [-1.029, 4.532, 13.965], [2.798, 8.169, 14.389], [-3.971, 4.229, 14.302], [-6.586, 8.193, 14.336], [-1.216, 7.29, 14.686], [-7.872, 3.252, 14.828], [1.432, 3.291, 14.767], [-2.798, 2.601, 15.136], [-5.449, 6.569, 15.156], [-8.104, 10.583, 15.086], [-2.699, 9.631, 15.49], [-9.489, 5.711, 15.586], [-0.06, 5.708, 15.508], [-0.311, 1.32, 15.95], [-2.99, 5.34, 15.884], [-5.66, 9.338, 15.889], [1.323, 7.924, 15.912], [-5.362, 3.92, 15.886], [-8.05, 7.938, 15.874], [-3.352, 7.94, 16.651], [-10.041, 3.919, 16.724], [-0.692, 3.929, 16.689], [-0.962, 9.34, 16.681], [-7.678, 5.348, 16.728], [1.691, 5.334, 16.708], [-2.102, 1.667, 17.092], [-4.764, 5.674, 17.074], [-7.424, 9.671, 17.076], [-0.766, 6.575, 17.447], [-7.437, 2.571, 17.482], [-10.127, 6.578, 17.526], [-3.237, 3.269, 17.873], [-5.906, 7.278, 17.872], [3.454, 7.252, 17.863], [-1.905, 8.176, 18.238], [-8.584, 4.161, 18.296], [0.756, 4.171, 18.27], [1.005, 8.488, 18.638], [-5.705, 4.525, 18.636], [-8.349, 8.5, 18.623], [-0.64, 1.898, 18.684], [-3.31, 5.917, 18.642], [-5.984, 9.929, 18.673], [-5.313, 1.926, 19.397], [-8.007, 5.915, 19.465], [1.4, 5.871, 19.461], [-3.68, 8.52, 19.407], [-10.364, 4.494, 19.501], [-0.993, 4.513, 19.446], [2.789, 8.15, 19.821], [-3.958, 4.143, 19.808], [-6.568, 8.184, 19.823], [-1.202, 7.262, 20.185], [-7.919, 3.261, 20.229], [1.459, 3.208, 20.299], [-2.771, 2.543, 20.58], [-5.447, 6.594, 20.596], [-8.1, 10.591, 20.603], [-2.727, 9.668, 20.964], [-9.456, 5.623, 21.107], [-0.058, 5.689, 21.028], [-0.319, 1.293, 21.42], [-3.03, 5.307, 21.352], [-5.632, 9.363, 21.424], [1.352, 7.875, 21.416], [-5.415, 3.942, 21.457], [-8.031, 7.974, 21.4]]}, "structure_relaxed_in_r2scan": {"lattice_angstrom": [[4.01, 8.019, 0.0], [-12.029, 4.01, 0.0], [3.778, -2.758, 35.894]], "species": ["Pd", "Pd", "Pd", "Pd", "Pd", "Pd", "B", "B", "B", "Pd", "Pd", "Pd", "Pd", "Pd", "Pd", "B", "B", "Pd", "Pd", "Pd", "Pd", "Ga", "Pd", "Pd", "Ga", "Pd", "Pd", "Pd", "Pd", "Ga", "Ga", "Ga", "Pd", "Pd", "Ga", "Ga", "Pd", "As", "As", "As", "As", "As", "As", "As", "Ga", "Ga", "Ga", "Ga", "Ga", "Ga", "Ga", "As", "As", "As", "As", "As", "As", "As", "Ga", "Ga", "Ga", "Ga", "Ga", "Ga", "Ga", "As", "As", "As", "As", "As", "As", "As", "Ga", "Ga", "Ga", "Ga", "Ga", "Ga", "Ga", "As", "As", "As", "As", "As", "As", "As", "Ga", "Ga", "Ga", "Ga", "Ga", "Ga", "Ga", "As", "As", "As", "As", "As", "As", "As", "Ga", "Ga", "Ga", "Ga", "Ga", "Ga", "Ga", "As", "As", "As", "As", "As", "As", "As", "Ga", "Ga", "Ga", "Ga", "Ga", "Ga", "Ga", "As", "As", "As", "As", "As", "As", "Pd", "As", "Ga", "Ga", "Pd", "Pd", "Pd", "Pd", "Ga", "Ga", "Ga", "Ga", "Pd", "Pd", "Pd", "Pd", "Pd", "Ga", "B", "B", "Pd", "Pd", "Pd", "Pd", "Pd", "Pd", "B", "B", "B", "Pd", "Pd", "Pd", "Pd", "Pd", "Pd", "Pd", "Pd", "Pd", "Pd", "Pd", "Pd", "B", "B", "B", "Pd", "Pd", "Pd", "Pd", "Pd", "Pd", "B", "B", "B", "Pd", "Pd", "Pd", "Pd", "Pd", "Pd", "Pd", "Pd", "Pd", "Pd", "Pd", "Pd", "B", "B", "B", "Pd", "Pd", "Pd", "Pd", "Pd", "Pd", "B", "B", "B", "Pd", "Pd", "Pd", "Pd", "Pd", "Pd", "Pd", "Pd", "Pd", "Pd", "Pd", "Pd", "B", "B", "B", "Pd", "Pd", "Pd", "Pd", "Pd", "Pd", "B", "B", "B", "Pd", "Pd", "Pd", "Pd", "Pd", "Pd"], "cartesian_positions_angstrom": [[-6.998, 10.663, -13.86], [-4.554, 6.709, -13.782], [-8.671, 4.102, -13.788], [0.621, 4.146, -13.75], [-2.12, 8.004, -13.639], [-1.832, 2.674, -13.711], [-5.942, 4.48, -13.401], [0.89, 8.4, -13.328], [-8.541, 8.205, -13.186], [-11.113, 5.268, -12.993], [-4.534, 9.296, -12.885], [-1.862, 5.322, -12.752], [-4.347, 1.914, -12.591], [2.555, 6.028, -12.663], [-7.118, 6.058, -12.559], [-3.26, 6.842, -12.169], [-8.942, 3.131, -12.038], [0.099, 7.012, -11.796], [-4.56, 4.827, -11.808], [-7.106, 8.774, -11.773], [-6.849, 3.219, -11.738], [-0.298, 2.985, -11.735], [-9.822, 7.554, -11.479], [-1.588, 0.663, -11.692], [-7.488, 11.289, -11.471], [-2.143, 8.371, -10.934], [-9.201, 4.888, -10.914], [-4.847, 7.368, -10.818], [-2.59, 3.242, -10.859], [0.298, 9.122, -10.332], [-6.487, 5.462, -10.25], [1.888, 5.946, -10.301], [-0.122, 4.585, -9.874], [-5.327, 10.322, -10.104], [-2.421, 5.914, -10.139], [-2.877, 10.137, -9.43], [-7.859, 7.476, -9.508], [-10.175, 6.96, -8.911], [2.029, 7.855, -8.724], [-5.759, 8.402, -8.661], [-9.968, 4.245, -8.559], [-2.19, 3.86, -8.545], [-2.027, 7.889, -8.43], [-6.111, 4.08, -8.271], [-0.012, 0.025, -7.211], [0.001, 3.938, -7.246], [0.091, 7.934, -7.151], [-4.054, 4.03, -6.988], [-4.021, 8.026, -7.02], [-8.124, 4.115, -6.941], [-7.91, 8.028, -7.139], [-0.01, 1.992, -5.712], [0.022, 5.938, -5.718], [-8.017, 6.115, -5.605], [-8.033, 10.048, -5.744], [-3.998, 1.946, -5.691], [-4.02, 6.034, -5.62], [-4.026, 10.055, -5.635], [-6.015, 10.024, -4.253], [-10.024, 6.015, -4.253], [-6.015, 2.005, -4.253], [-6.015, 6.015, -4.253], [2.005, 6.015, -4.253], [-2.005, 2.005, -4.253], [-2.005, 6.015, -4.253], [-10.024, 4.01, -2.835], [2.005, 4.01, -2.835], [-6.015, 4.01, -2.835], [-6.015, 8.019, -2.835], [2.005, 8.019, -2.835], [-2.005, 4.01, -2.835], [-2.005, 8.019, -2.835], [-4.01, 8.019, -1.418], [-8.019, 4.01, -1.418], [0.0, 8.019, -1.418], [-4.01, 4.01, -1.418], [-8.019, 8.019, -1.418], [0.0, 0.0, -1.418], [0.0, 4.01, -1.418], [-4.01, 10.024, 0.0], [-8.019, 6.015, 0.0], [-4.01, 2.005, 0.0], [-4.01, 6.015, 0.0], [-8.019, 10.024, 0.0], [0.0, 2.005, 0.0], [0.0, 6.015, 0.0], [-2.005, 6.015, 1.418], [-6.015, 2.005, 1.418], [2.005, 6.015, 1.418], [-2.005, 2.005, 1.418], [-6.015, 6.015, 1.418], [-6.015, 10.024, 1.418], [-10.024, 6.015, 1.418], [-2.005, 8.019, 2.835], [-6.015, 4.01, 2.835], [2.005, 8.019, 2.835], [-2.005, 4.01, 2.835], [-6.015, 8.019, 2.835], [-10.024, 4.01, 2.835], [2.005, 4.01, 2.835], [0.0, 4.01, 4.253], [0.0, 8.019, 4.253], [-8.019, 8.019, 4.253], [0.0, 0.0, 4.253], [-4.01, 4.01, 4.253], [-4.01, 8.019, 4.253], [-8.019, 4.01, 4.253], [-0.066, 6.007, 5.623], [-3.97, 2.0, 5.681], [-7.986, 10.02, 5.62], [-0.015, 2.022, 5.711], [-4.016, 6.015, 5.701], [-3.91, 10.004, 5.69], [-8.114, 6.026, 5.715], [1.987, 5.75, 6.913], [-5.96, 9.949, 7.022], [-6.068, 6.006, 7.062], [-2.005, 2.059, 7.141], [-1.877, 9.863, 7.183], [-10.116, 6.092, 7.242], [-2.025, 6.146, 7.175], [1.998, 7.75, 8.427], [-6.05, 3.969, 8.455], [-10.164, 3.932, 8.488], [-6.083, 7.995, 8.521], [-1.785, 4.267, 8.786], [1.978, 4.103, 8.726], [0.068, 6.122, 9.034], [-1.8, 8.001, 8.842], [-8.034, 3.108, 9.568], [-8.073, 10.812, 9.753], [-2.149, 1.896, 9.7], [-5.415, 6.021, 10.164], [-7.964, 8.234, 10.081], [-5.447, 9.262, 10.526], [-2.956, 5.34, 10.727], [1.186, 7.634, 10.876], [0.163, 1.37, 10.917], [-5.335, 3.589, 10.841], [-3.205, 7.801, 10.955], [-0.838, 9.194, 11.106], [-0.745, 3.773, 11.19], [-9.695, 4.067, 11.163], [1.705, 5.22, 11.156], [-7.728, 5.874, 11.394], [-7.274, 9.586, 11.647], [-2.036, 1.849, 11.794], [-7.385, 2.55, 11.932], [-0.817, 6.507, 11.959], [-10.091, 6.664, 12.044], [3.532, 7.251, 12.261], [-3.346, 3.324, 12.338], [-5.915, 7.33, 12.507], [-1.945, 8.151, 12.71], [0.707, 4.254, 12.771], [-8.599, 3.935, 12.98], [-8.334, 8.549, 13.125], [-5.794, 4.569, 13.104], [-5.93, 10.009, 13.179], [1.049, 8.563, 13.182], [-3.366, 5.961, 13.15], [-0.615, 1.932, 13.303], [-5.346, 1.92, 13.843], [-8.02, 5.904, 13.962], [1.382, 5.938, 13.898], [-3.675, 8.519, 13.891], [-10.371, 4.535, 13.994], [-1.024, 4.538, 13.963], [2.815, 8.167, 14.383], [-3.953, 4.246, 14.286], [-6.579, 8.207, 14.343], [-1.217, 7.3, 14.69], [-7.878, 3.242, 14.809], [1.444, 3.301, 14.753], [-2.796, 2.603, 15.122], [-5.423, 6.579, 15.152], [-8.089, 10.576, 15.104], [-2.701, 9.637, 15.493], [-9.495, 5.71, 15.59], [-0.085, 5.708, 15.53], [-0.298, 1.302, 15.967], [-2.986, 5.343, 15.87], [-5.644, 9.336, 15.898], [1.341, 7.922, 15.913], [-5.346, 3.918, 15.871], [-8.022, 7.926, 15.909], [-3.323, 7.935, 16.647], [-10.022, 3.905, 16.708], [-0.676, 3.915, 16.681], [-0.952, 9.341, 16.673], [-7.668, 5.331, 16.713], [1.693, 5.33, 16.695], [-2.1, 1.681, 17.082], [-4.767, 5.662, 17.058], [-7.43, 9.697, 17.066], [-0.755, 6.57, 17.451], [-7.428, 2.576, 17.475], [-10.119, 6.577, 17.51], [-3.247, 3.281, 17.852], [-5.903, 7.282, 17.86], [3.442, 7.27, 17.875], [-1.878, 8.188, 18.244], [-8.581, 4.161, 18.3], [0.763, 4.17, 18.283], [0.996, 8.508, 18.635], [-5.703, 4.534, 18.63], [-8.353, 8.521, 18.623], [-0.66, 1.92, 18.69], [-3.321, 5.929, 18.637], [-5.991, 9.937, 18.666], [-5.32, 1.95, 19.387], [-8.022, 5.927, 19.432], [1.391, 5.888, 19.449], [-3.671, 8.537, 19.389], [-10.372, 4.51, 19.472], [-1.003, 4.533, 19.428], [2.788, 8.165, 19.821], [-3.934, 4.159, 19.789], [-6.564, 8.165, 19.798], [-1.203, 7.271, 20.182], [-7.928, 3.273, 20.227], [1.443, 3.223, 20.28], [-2.757, 2.551, 20.567], [-5.435, 6.596, 20.573], [-8.093, 10.576, 20.6], [-2.721, 9.665, 20.96], [-9.455, 5.646, 21.097], [-0.059, 5.704, 21.034], [-0.325, 1.306, 21.419], [-3.036, 5.314, 21.357], [-5.625, 9.342, 21.389], [1.357, 7.873, 21.412], [-5.398, 3.938, 21.435], [-8.03, 7.956, 21.371]]}}, {"contact_face": "(011)", "contact_strains_percent": [3.4, -6.0], "area_angstrom2": 96.5, "formula": "As42B25Ga48Pd89", "electron_barrier_eV": 0.78, "hole_barrier_eV": 0.44, "interface_energy_J_per_m2": 0.52, "k_mesh": [6, 2, 1], "largest_force_eV_per_angstrom": 0.057, "relaxation_settled": true, "thickest_mixed_layer_angstrom": 2.1, "contact_atoms": 114, "contact_atoms_over_3.6_angstrom_from_the_semiconductors": 65, "structure_from_the_learned_potential": {"lattice_angstrom": [[4.01, 4.01, 0.0], [-12.029, 12.029, 0.0], [-4.345, 2.066, 36.342]], "species": ["B", "B", "B", "B", "Pd", "Pd", "Pd", "Pd", "Pd", "Pd", "B", "B", "Pd", "B", "Pd", "B", "Pd", "Pd", "Pd", "Pd", "Ga", "Pd", "Pd", "Pd", "Pd", "Pd", "Pd", "Ga", "Ga", "Pd", "Ga", "Pd", "Ga", "Ga", "Pd", "As", "As", "As", "As", "As", "As", "Ga", "Ga", "Ga", "Ga", "Ga", "Ga", "As", "As", "As", "As", "As", "As", "Ga", "Ga", "Ga", "Ga", "Ga", "Ga", "As", "As", "As", "As", "As", "As", "Ga", "Ga", "Ga", "Ga", "Ga", "Ga", "As", "As", "As", "As", "As", "As", "Ga", "Ga", "Ga", "Ga", "Ga", "Ga", "As", "As", "As", "As", "As", "As", "Ga", "Ga", "Ga", "Ga", "Ga", "Ga", "As", "As", "As", "As", "As", "As", "Ga", "Ga", "Ga", "Ga", "Ga", "Ga", "As", "As", "As", "As", "As", "As", "Pd", "Pd", "Pd", "Ga", "Ga", "Ga", "Pd", "Pd", "Pd", "Pd", "Ga", "Ga", "Pd", "Pd", "Ga", "Pd", "Pd", "Pd", "Pd", "Pd", "Pd", "Pd", "B", "Pd", "Pd", "Pd", "Pd", "B", "B", "B", "B", "Pd", "Pd", "Pd", "Pd", "Pd", "Pd", "Pd", "Pd", "B", "B", "B", "B", "Pd", "Pd", "Pd", "Pd", "Pd", "Pd", "Pd", "Pd", "Pd", "Pd", "Pd", "Pd", "Pd", "Pd", "Pd", "Pd", "B", "B", "B", "B", "Pd", "Pd", "Pd", "Pd", "Pd", "Pd", "Pd", "Pd", "B", "B", "B", "B", "Pd", "Pd", "Pd", "Pd", "Pd", "Pd", "Pd", "Pd", "Pd", "Pd", "Pd", "Pd", "Pd", "Pd", "Pd", "Pd"], "cartesian_positions_angstrom": [[-3.233, 10.046, -14.135], [2.728, 3.975, -14.164], [-7.254, 11.859, -14.192], [-1.31, 5.993, -14.0], [-5.095, 11.401, -13.845], [-8.737, 13.893, -13.893], [0.789, 5.343, -13.746], [-2.599, 7.796, -13.729], [-0.682, 1.707, -12.943], [-9.045, 11.283, -13.041], [-4.395, 7.304, -12.756], [-10.41, 13.156, -12.83], [-6.561, 7.577, -12.641], [-8.479, 9.068, -12.721], [-3.056, 5.388, -12.459], [-2.389, 3.068, -12.407], [-4.229, 9.36, -12.232], [-6.68, 12.992, -12.362], [1.688, 3.254, -12.241], [-0.5, 6.955, -12.077], [-1.579, 9.18, -11.805], [-6.832, 10.238, -11.794], [-11.58, 11.547, -11.775], [-0.785, 4.179, -11.399], [-4.375, 7.089, -10.652], [-4.614, 12.044, -10.795], [-9.461, 12.965, -10.798], [0.227, 1.894, -10.622], [-8.944, 10.524, -10.615], [1.76, 6.025, -10.437], [-2.023, 6.078, -10.142], [-2.874, 10.015, -9.872], [2.838, 3.18, -9.95], [-5.436, 9.712, -9.85], [-7.017, 13.831, -9.627], [-2.045, 3.944, -8.775], [-2.107, 8.054, -8.616], [-5.938, 11.891, -8.526], [-10.046, 11.917, -8.555], [-5.98, 7.797, -8.444], [1.904, 4.578, -8.327], [-0.028, 7.998, -7.234], [-0.162, 4.01, -7.136], [-8.024, 11.99, -7.132], [3.973, 4.114, -7.057], [-3.968, 7.907, -7.024], [-8.018, 7.998, -7.032], [-8.007, 10.022, -5.657], [-8.027, 14.042, -5.723], [-4.0, 5.912, -5.664], [-4.01, 9.973, -5.658], [0.019, 2.07, -5.643], [-0.038, 6.028, -5.718], [-6.015, 6.015, -4.253], [-6.015, 10.024, -4.253], [-2.005, 2.005, -4.253], [-2.005, 6.015, -4.253], [-10.024, 10.024, -4.253], [-10.024, 14.034, -4.253], [-6.015, 8.019, -2.835], [-6.015, 12.029, -2.835], [-2.005, 4.01, -2.835], [-2.005, 8.019, -2.835], [-10.024, 12.029, -2.835], [2.005, 4.01, -2.835], [-4.01, 4.01, -1.418], [-4.01, 8.019, -1.418], [0.0, 0.0, -1.418], [0.0, 4.01, -1.418], [-8.019, 8.019, -1.418], [-8.019, 12.029, -1.418], [-4.01, 6.015, 0.0], [-4.01, 10.024, 0.0], [0.0, 2.005, 0.0], [0.0, 6.015, 0.0], [-8.019, 10.024, 0.0], [-8.019, 14.034, 0.0], [-2.005, 2.005, 1.418], [-2.005, 6.015, 1.418], [-10.024, 10.024, 1.418], [2.005, 2.005, 1.418], [-6.015, 6.015, 1.418], [-6.015, 10.024, 1.418], [-2.005, 4.01, 2.835], [-2.005, 8.019, 2.835], [-10.024, 12.029, 2.835], [2.005, 4.01, 2.835], [-6.015, 8.019, 2.835], [-6.015, 12.029, 2.835], [0.0, 0.0, 4.253], [0.0, 4.01, 4.253], [-8.019, 8.019, 4.253], [-8.019, 12.029, 4.253], [-4.01, 4.01, 4.253], [-4.01, 8.019, 4.253], [-0.072, 2.02, 5.684], [-0.045, 6.005, 5.741], [-7.933, 10.002, 5.694], [-8.004, 14.022, 5.657], [-4.018, 6.04, 5.624], [-3.997, 10.014, 5.694], [-10.057, 13.917, 7.004], [-5.947, 13.972, 7.041], [-5.993, 6.075, 7.068], [-2.06, 2.033, 7.156], [-2.103, 6.16, 7.138], [-5.93, 9.922, 7.212], [1.943, 3.869, 8.524], [-5.994, 12.012, 8.491], [-10.154, 11.943, 8.482], [-1.597, 8.194, 8.617], [-5.632, 7.901, 8.654], [-2.958, 4.369, 8.744], [-8.085, 14.932, 9.579], [-3.476, 6.795, 9.644], [-2.048, 2.207, 9.672], [-8.136, 12.332, 9.831], [0.084, 3.572, 10.1], [-7.425, 7.903, 10.377], [-2.646, 9.398, 10.59], [-5.741, 12.68, 10.792], [-1.875, 4.752, 10.972], [1.871, 2.14, 11.132], [-0.32, 0.625, 11.246], [-0.064, 6.766, 11.306], [-7.552, 10.356, 11.222], [-10.16, 11.389, 11.493], [-4.473, 7.909, 11.585], [-4.903, 10.379, 11.976], [1.275, 4.782, 12.038], [-4.365, 5.294, 12.09], [-8.02, 12.932, 12.402], [-0.575, 2.69, 12.489], [-2.191, 7.099, 12.492], [-6.648, 8.219, 12.768], [-6.902, 14.499, 13.122], [-9.187, 9.32, 13.412], [3.216, 3.414, 13.466], [-3.016, 3.322, 13.527], [-2.843, 9.549, 13.53], [-3.048, 5.47, 13.764], [-9.085, 11.508, 13.682], [0.971, 3.484, 13.751], [-5.034, 9.485, 13.878], [-10.625, 13.199, 13.801], [-0.83, 5.099, 13.858], [-6.871, 10.917, 13.921], [-4.474, 7.292, 14.109], [-6.726, 14.785, 15.135], [-0.757, 8.704, 15.012], [-4.355, 11.199, 15.006], [1.744, 5.136, 14.963], [-6.22, 12.516, 15.264], [-0.204, 6.614, 15.275], [-6.218, 6.658, 15.295], [-0.16, 0.639, 15.281], [-8.404, 12.513, 15.449], [-2.388, 6.441, 15.564], [-6.091, 8.832, 15.588], [-0.038, 2.82, 15.448], [-3.293, 9.002, 16.28], [2.739, 2.977, 16.286], [-8.594, 9.68, 16.27], [-2.564, 3.689, 16.286], [-4.954, 6.664, 17.025], [-10.949, 12.728, 17.026], [-6.28, 11.348, 17.03], [-0.241, 5.333, 16.975], [-1.141, 7.896, 17.703], [-7.12, 13.886, 17.723], [-3.486, 11.545, 17.724], [2.528, 5.522, 17.671], [-7.378, 9.685, 18.051], [-1.343, 3.648, 18.04], [-3.297, 7.797, 18.082], [-9.255, 13.78, 18.05], [-5.204, 9.182, 18.293], [0.798, 3.166, 18.262], [-2.776, 5.64, 18.268], [-8.786, 11.613, 18.256], [-5.056, 13.062, 19.261], [0.94, 7.06, 19.216], [-2.634, 9.505, 19.272], [3.4, 3.468, 19.22], [-4.559, 10.885, 19.525], [1.448, 4.868, 19.454], [-4.468, 4.964, 19.454], [-10.436, 10.97, 19.541], [-6.701, 10.762, 19.84], [-0.712, 4.775, 19.777], [-4.39, 7.104, 19.847], [-10.336, 13.115, 19.831], [-1.635, 7.337, 20.489], [-7.56, 13.311, 20.47], [-6.926, 7.992, 20.549], [-0.887, 1.972, 20.445], [-3.32, 4.957, 21.273], [-9.164, 10.897, 21.352], [-4.519, 9.62, 21.298], [1.47, 3.618, 21.223], [0.543, 6.198, 21.827], [-5.406, 12.161, 21.998], [-1.908, 9.969, 22.122], [-7.729, 15.767, 21.871]]}, "structure_relaxed_in_r2scan": {"lattice_angstrom": [[4.01, 4.01, 0.0], [-12.029, 12.029, 0.0], [-4.352, 2.093, 36.317]], "species": ["B", "B", "B", "B", "Pd", "Pd", "Pd", "Pd", "Pd", "Pd", "B", "B", "Pd", "B", "Pd", "B", "Pd", "Pd", "Pd", "Pd", "Ga", "Pd", "Pd", "Pd", "Pd", "Pd", "Pd", "Ga", "Ga", "Pd", "Ga", "Pd", "Ga", "Ga", "Pd", "As", "As", "As", "As", "As", "As", "Ga", "Ga", "Ga", "Ga", "Ga", "Ga", "As", "As", "As", "As", "As", "As", "Ga", "Ga", "Ga", "Ga", "Ga", "Ga", "As", "As", "As", "As", "As", "As", "Ga", "Ga", "Ga", "Ga", "Ga", "Ga", "As", "As", "As", "As", "As", "As", "Ga", "Ga", "Ga", "Ga", "Ga", "Ga", "As", "As", "As", "As", "As", "As", "Ga", "Ga", "Ga", "Ga", "Ga", "Ga", "As", "As", "As", "As", "As", "As", "Ga", "Ga", "Ga", "Ga", "Ga", "Ga", "As", "As", "As", "As", "As", "As", "Pd", "Pd", "Pd", "Ga", "Ga", "Ga", "Pd", "Pd", "Pd", "Pd", "Ga", "Ga", "Pd", "Pd", "Ga", "Pd", "Pd", "Pd", "Pd", "Pd", "Pd", "Pd", "B", "Pd", "Pd", "Pd", "Pd", "B", "B", "B", "B", "Pd", "Pd", "Pd", "Pd", "Pd", "Pd", "Pd", "Pd", "B", "B", "B", "B", "Pd", "Pd", "Pd", "Pd", "Pd", "Pd", "Pd", "Pd", "Pd", "Pd", "Pd", "Pd", "Pd", "Pd", "Pd", "Pd", "B", "B", "B", "B", "Pd", "Pd", "Pd", "Pd", "Pd", "Pd", "Pd", "Pd", "B", "B", "B", "B", "Pd", "Pd", "Pd", "Pd", "Pd", "Pd", "Pd", "Pd", "Pd", "Pd", "Pd", "Pd", "Pd", "Pd", "Pd", "Pd"], "cartesian_positions_angstrom": [[-3.228, 10.026, -14.107], [2.727, 3.962, -14.164], [-7.239, 11.85, -14.208], [-1.318, 5.964, -13.988], [-5.105, 11.399, -13.847], [-8.762, 13.88, -13.932], [0.808, 5.337, -13.731], [-2.633, 7.809, -13.744], [-0.651, 1.714, -12.974], [-9.063, 11.277, -13.062], [-4.422, 7.316, -12.769], [-10.422, 13.138, -12.859], [-6.558, 7.565, -12.623], [-8.488, 9.066, -12.709], [-3.038, 5.39, -12.458], [-2.41, 3.083, -12.44], [-4.235, 9.368, -12.214], [-6.715, 12.996, -12.407], [1.698, 3.232, -12.263], [-0.52, 6.949, -12.111], [-1.563, 9.157, -11.761], [-6.841, 10.248, -11.833], [-11.608, 11.535, -11.782], [-0.757, 4.172, -11.439], [-4.351, 7.106, -10.667], [-4.684, 12.022, -10.832], [-9.494, 12.948, -10.794], [0.199, 1.9, -10.626], [-8.94, 10.502, -10.638], [1.754, 6.073, -10.44], [-2.005, 6.097, -10.16], [-2.878, 10.076, -9.869], [2.811, 3.152, -9.935], [-5.47, 9.669, -9.872], [-7.002, 13.815, -9.625], [-2.041, 4.004, -8.756], [-2.128, 8.075, -8.592], [-5.934, 11.875, -8.523], [-10.049, 11.927, -8.522], [-5.97, 7.842, -8.39], [1.93, 4.578, -8.319], [-0.04, 8.009, -7.233], [-0.159, 4.028, -7.143], [-8.024, 11.987, -7.133], [3.982, 4.122, -7.044], [-3.967, 7.915, -6.998], [-8.023, 8.001, -7.031], [-8.009, 10.023, -5.647], [-8.024, 14.046, -5.719], [-3.997, 5.915, -5.649], [-4.01, 9.982, -5.647], [0.02, 2.084, -5.637], [-0.034, 6.036, -5.712], [-6.015, 6.015, -4.253], [-6.015, 10.024, -4.253], [-2.005, 2.005, -4.253], [-2.005, 6.015, -4.253], [-10.024, 10.024, -4.253], [-10.024, 14.034, -4.253], [-6.015, 8.019, -2.835], [-6.015, 12.029, -2.835], [-2.005, 4.01, -2.835], [-2.005, 8.019, -2.835], [-10.024, 12.029, -2.835], [2.005, 4.01, -2.835], [-4.01, 4.01, -1.418], [-4.01, 8.019, -1.418], [0.0, 0.0, -1.418], [0.0, 4.01, -1.418], [-8.019, 8.019, -1.418], [-8.019, 12.029, -1.418], [-4.01, 6.015, 0.0], [-4.01, 10.024, 0.0], [0.0, 2.005, 0.0], [0.0, 6.015, 0.0], [-8.019, 10.024, 0.0], [-8.019, 14.034, 0.0], [-2.005, 2.005, 1.418], [-2.005, 6.015, 1.418], [-10.024, 10.024, 1.418], [2.005, 2.005, 1.418], [-6.015, 6.015, 1.418], [-6.015, 10.024, 1.418], [-2.005, 4.01, 2.835], [-2.005, 8.019, 2.835], [-10.024, 12.029, 2.835], [2.005, 4.01, 2.835], [-6.015, 8.019, 2.835], [-6.015, 12.029, 2.835], [0.0, 0.0, 4.253], [0.0, 4.01, 4.253], [-8.019, 8.019, 4.253], [-8.019, 12.029, 4.253], [-4.01, 4.01, 4.253], [-4.01, 8.019, 4.253], [-0.071, 2.018, 5.687], [-0.049, 6.01, 5.728], [-7.924, 10.0, 5.693], [-7.998, 14.024, 5.661], [-4.012, 6.04, 5.616], [-3.996, 10.01, 5.688], [-10.049, 13.923, 7.006], [-5.943, 13.963, 7.05], [-5.983, 6.024, 7.07], [-2.073, 2.048, 7.161], [-2.1, 6.135, 7.144], [-5.923, 9.89, 7.222], [1.907, 3.878, 8.503], [-5.977, 11.99, 8.468], [-10.109, 11.943, 8.471], [-1.559, 8.149, 8.622], [-5.649, 7.863, 8.648], [-2.962, 4.385, 8.761], [-8.071, 14.932, 9.538], [-3.516, 6.85, 9.68], [-2.021, 2.213, 9.682], [-8.118, 12.302, 9.832], [0.106, 3.598, 10.106], [-7.445, 7.947, 10.387], [-2.643, 9.448, 10.569], [-5.778, 12.733, 10.76], [-1.839, 4.787, 10.992], [1.895, 2.174, 11.158], [-0.352, 0.603, 11.221], [-0.07, 6.794, 11.269], [-7.553, 10.355, 11.274], [-10.176, 11.404, 11.506], [-4.429, 7.986, 11.634], [-4.897, 10.449, 12.0], [1.262, 4.807, 12.066], [-4.355, 5.308, 12.092], [-8.039, 12.913, 12.425], [-0.57, 2.682, 12.474], [-2.168, 7.1, 12.542], [-6.646, 8.229, 12.799], [-6.907, 14.493, 13.112], [-9.197, 9.296, 13.418], [3.22, 3.414, 13.472], [-3.032, 3.304, 13.519], [-2.836, 9.561, 13.526], [-3.042, 5.456, 13.762], [-9.085, 11.479, 13.695], [0.973, 3.462, 13.743], [-5.033, 9.472, 13.858], [-10.623, 13.195, 13.796], [-0.855, 5.068, 13.878], [-6.882, 10.902, 13.944], [-4.47, 7.3, 14.132], [-6.717, 14.755, 15.126], [-0.749, 8.703, 15.004], [-4.358, 11.184, 15.013], [1.712, 5.109, 14.977], [-6.227, 12.521, 15.268], [-0.211, 6.617, 15.254], [-6.241, 6.671, 15.297], [-0.185, 0.645, 15.272], [-8.416, 12.48, 15.468], [-2.382, 6.439, 15.563], [-6.075, 8.834, 15.607], [-0.044, 2.795, 15.434], [-3.299, 8.976, 16.281], [2.732, 2.938, 16.245], [-8.566, 9.687, 16.259], [-2.545, 3.691, 16.272], [-4.985, 6.65, 17.018], [-10.983, 12.691, 17.019], [-6.257, 11.372, 17.048], [-0.239, 5.356, 16.976], [-1.137, 7.899, 17.685], [-7.124, 13.87, 17.709], [-3.491, 11.541, 17.727], [2.532, 5.512, 17.652], [-7.347, 9.668, 18.033], [-1.305, 3.612, 18.001], [-3.28, 7.77, 18.078], [-9.257, 13.752, 18.013], [-5.203, 9.195, 18.302], [0.817, 3.176, 18.227], [-2.794, 5.643, 18.243], [-8.805, 11.609, 18.236], [-5.054, 13.072, 19.256], [0.949, 7.058, 19.178], [-2.632, 9.495, 19.257], [3.41, 3.448, 19.184], [-4.589, 10.927, 19.526], [1.41, 4.916, 19.427], [-4.508, 4.986, 19.431], [-10.476, 10.982, 19.509], [-6.727, 10.773, 19.816], [-0.727, 4.755, 19.734], [-4.39, 7.108, 19.83], [-10.341, 13.122, 19.803], [-1.658, 7.296, 20.446], [-7.577, 13.285, 20.462], [-6.902, 8.019, 20.515], [-0.86, 1.972, 20.404], [-3.354, 4.964, 21.234], [-9.206, 10.926, 21.33], [-4.538, 9.625, 21.263], [1.479, 3.65, 21.171], [0.528, 6.202, 21.781], [-5.408, 12.168, 21.976], [-1.928, 9.98, 22.069], [-7.76, 15.773, 21.839]]}}], "notes_on_the_results": {"notes": ["in all of its cells the two crystals have mixed, so the interface isn't abrupt: the barrier there is that of the mixed layer found, and not of the contact's own crystal and face, and the interface energy includes the heat of that reaction, as far as this thin cell and short search let it go", "the search could add or remove atoms at the chemical potentials given, as if from a reservoir, and the interface energy includes what that gained; had the two crystals been their only source, with pure elements left over, the same cells would give 1.02 J/m², or less if those elements reacted in turn", "the calculated gap is 0.2 to 0.4 eV narrower than the measured one"]}, "run_times": ["structure search with the learned potential PET-MAD, 2 runs (204 to 234 atoms): 931 to 1,003 s each on 16 vCPUs (AMD EPYC, Intel Xeon).", "r²SCAN relaxation in our DFT code, 2 runs (204 to 234 atoms): 276 to 360 s each on 60 vCPUs (AMD EPYC, Intel Xeon).", "r²SCAN single point in our DFT code (234 atoms): 621 s on 60 vCPUs (AMD EPYC).", "r²SCAN single point in our DFT code (204 atoms): 548 s on 60 vCPUs (Intel Xeon)."]}